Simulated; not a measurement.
{"formula": "BaGa2As2", "space_group": "P2_1/c", "property": "self-trapping of a carrier as a small polaron", "of": {"carrier": "electron"}, "method": {"name": "r²SCAN+rVV10 supercell at one k-point, searched from several distortions in PBEsol, with the carrier's self-interaction avoided by taking its energy from an orbital of the distorted, neutral cell and its forces from a run with a twentieth of it", "program": "VASP 6.6.1, with our DFT code for the permittivities", "known_error": "In 34 cases in oxides and halides, of which only three were free holes, it agreed with measurement on whether a carrier traps itself."}, "notes": ["A starting distortion around a single atom was calculated for Ba and Ga, and for no other element.", "Only a few of the crystal's bonds and sites were distorted, so a trap elsewhere isn't ruled out.", "The remaining notes are on the crystal's structure and ground state.", "The gap in r²SCAN+rVV10 is typically 20 to 30% too narrow, by our tests."], "caution": "The crystal's structure or ground state is in some doubt; see the notes after the results.", "values": {"trapping_energy_eV": 0.0}, "structure": {"cell": {"a": 7.475, "b": 9.888, "c": 7.627, "beta": 115.39}, "sites": [["Ba", "4e", 0.0867, 0.1009, 0.2808], ["Ga", "4e", 0.4378, 0.0137, 0.7593], ["Ga", "4e", 0.4446, 0.7101, 0.8691], ["As", "4e", 0.2351, 0.6805, 0.0488], ["As", "4e", 0.2881, 0.1106, 0.9695]], "relaxed_in": "r²SCAN+rVV10", "starting_structure": "a measured one from the Crystallography Open Database"}, "ground_state": {"method": "r²SCAN+rVV10", "program": "our DFT code", "energy_above_hull_meV_per_atom": 0, "magnetic_order": "none"}, "notes_on_the_results": {"notes": ["The supercell has 60 atoms, and its images lie 9.9 Å apart. In that cell, at one mean-value k-point, away from Γ, VASP relaxed four starting distortions with PBEsol, in which none bound the electron, and then the likeliest of them with r²SCAN+rVV10. In r²SCAN+rVV10, at that k-point, the undistorted cell's lowest empty orbital is 48% on Ba, 33% on Ga and 19% on As, counting only what lies within spheres about the atoms, which would miss much of it if it is s-like.", "No self-trapped electron was found. From the likeliest starting structure it spread too far to count as localised in both functionals, even when the forces that it exerts on the atoms were artificially increased. So the trapping energy is given as 0. A large polaron, wider than the cell, isn't ruled out.", "The remaining notes are on the crystal's structure and ground state.", "Learned potentials relaxed some other structures of this formula and put them higher, and DFT didn't calculate them, so one may still be lower."]}, "run_times": {"this_property": ["Our DFT code, r²SCAN single point, 2 runs (20 atoms): 14 s (3×3×3 k-mesh) and 37 s (90 k-points) on 4 vCPUs.", "Our DFT code, r²SCAN single point with band energies, 3 runs (20 atoms, 3×3×3 k-mesh): from 20 s (bands at 26 k-points) to 63 s (bands at 44 k-points) on 4 vCPUs, summing to 2.0 min.", "Our DFT code, r²SCAN single point with band energies, 2 runs (20 atoms, 3×3×3 k-mesh): 9 s (bands at 17 k-points) and 13 s (bands at 44 k-points) on 16 vCPUs (AMD EPYC).", "Our DFT code, r²SCAN DFPT Γ-point phonons, permittivity and Born charges with their ground state (20 atoms, 45 k-points, 144-point k-mesh for the density and further k-points of its own for the field's response): 14 s on one H100 GPU."]}}